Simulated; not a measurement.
{"series": "Rh adatoms on faces of Cu", "what_changes": "the face", "about": "These values are gathered from the members' own records, and the series may have further members that aren't given here. A pair of members is compared in the methods that have both. The methods disagree on it if two put it in opposite orders, each by more than any stated margin, and it's otherwise too close to tell if one is within that margin. Signs are counted likewise. A percentage is null where the mean size is within the margin. Agreement between methods doesn't show that they're right.", "quantities": [{"quantity": "barrier for hopping, in the easiest direction, in eV", "methods_and_checks": ["Plane-wave PAW in the DFT code. Sites and paths were searched on a learned potential that was corrected to each member's first method, and were converged in every semilocal one, while any hybrid's values are single points. A barrier for hopping is the highest saddle on the lowest route that was found from the adatom's lowest site to a copy of it, less that site's energy. On flat faces, mostly of metals, r²SCAN+rVV10's barriers have a median error of 26% against 87 measurements, which misses our mark of 20%."], "members": [{"member": "Cu(100)", "r²SCAN+rVV10": 0.894, "PBEsol": 0.974, "RPBE": 0.873}, {"member": "Cu(110)", "r²SCAN+rVV10": 0.428, "PBEsol": 0.439, "RPBE": 0.38}, {"member": "Cu(111)", "note": "Its own record lists a doubt.", "r²SCAN+rVV10": 0.033, "PBEsol": 0.045, "RPBE": 0.032}], "agreement": {"margin": 0.02, "all methods": {"on_each_member's_sign": {"agree": 3, "disagree": 0}, "on_each_pair's_order": {"agree": 3, "disagree": 0}}, "PBEsol against r²SCAN+rVV10": {"on_each_member's_sign": {"agree": 3, "disagree": 0}, "on_each_pair's_order": {"agree": 3, "disagree": 0}, "mean_difference": 0.0343, "mean_absolute_difference_as_percent_of_the_mean_size": 7.6, "mean_absolute_difference_in_changes_between_members_as_percent_of_their_mean_size": 8.0}, "RPBE against r²SCAN+rVV10": {"on_each_member's_sign": {"agree": 3, "disagree": 0}, "on_each_pair's_order": {"agree": 3, "disagree": 0}, "mean_difference": -0.0233, "mean_absolute_difference_as_percent_of_the_mean_size": 5.2, "mean_absolute_difference_in_changes_between_members_as_percent_of_their_mean_size": 5.5}}}, {"quantity": "barrier for exchange with a surface atom, in eV", "methods_and_checks": ["Plane-wave PAW in the DFT code. Sites and paths were searched on a learned potential that was corrected to each member's first method, and were converged in every semilocal one, while any hybrid's values are single points. In an exchange the adatom takes a surface atom's place, and that atom becomes the adatom. On flat faces, mostly of metals, r²SCAN+rVV10's barriers have a median error of 26% against 87 measurements, which misses our mark of 20%."], "members": [{"member": "Cu(100)", "r²SCAN+rVV10": 0.804, "PBEsol": 0.783, "RPBE": 0.69}, {"member": "Cu(110)", "r²SCAN+rVV10": 0.363, "PBEsol": 0.364, "RPBE": 0.322}], "agreement": {"margin": 0.02, "all methods": {"on_each_member's_sign": {"agree": 2, "disagree": 0}, "on_each_pair's_order": {"agree": 1, "disagree": 0}}, "PBEsol against r²SCAN+rVV10": {"on_each_member's_sign": {"agree": 2, "disagree": 0}, "on_each_pair's_order": {"agree": 1, "disagree": 0}, "mean_difference": -0.01, "mean_absolute_difference_as_percent_of_the_mean_size": 1.9, "mean_absolute_difference_in_changes_between_members_as_percent_of_their_mean_size": 5.0}, "RPBE against r²SCAN+rVV10": {"on_each_member's_sign": {"agree": 2, "disagree": 0}, "on_each_pair's_order": {"agree": 1, "disagree": 0}, "mean_difference": -0.0775, "mean_absolute_difference_as_percent_of_the_mean_size": 13.3, "mean_absolute_difference_in_changes_between_members_as_percent_of_their_mean_size": 16.6}}}, {"quantity": "adsorption energy, in eV", "methods_and_checks": ["Plane-wave PAW in the DFT code. Sites and paths were searched on a learned potential that was corrected to each member's first method, and were converged in every semilocal one, while any hybrid's values are single points. An adsorption energy is from the clean slab and the free atom, and is negative where the atom binds. Against 26 measured adsorption energies of metal atoms, nearly all on metals, r²SCAN+rVV10's median error is 26% (0.53 eV; always guessing the measured median gives 15%), and it binds too strongly in 21. That misses our mark of 10%."], "members": [{"member": "Cu(100)", "r²SCAN+rVV10": -4.096, "PBEsol": -4.863, "RPBE": -3.547}, {"member": "Cu(110)", "r²SCAN+rVV10": -4.606, "PBEsol": -5.39, "RPBE": -3.989}, {"member": "Cu(111)", "note": "Its own record lists a doubt.", "r²SCAN+rVV10": -3.467, "PBEsol": -4.182, "RPBE": -2.979}], "agreement": {"margin": 0.02, "all methods": {"on_each_member's_sign": {"agree": 3, "disagree": 0}, "on_each_pair's_order": {"agree": 3, "disagree": 0}}, "PBEsol against r²SCAN+rVV10": {"on_each_member's_sign": {"agree": 3, "disagree": 0}, "on_each_pair's_order": {"agree": 3, "disagree": 0}, "mean_difference": -0.755, "mean_absolute_difference_as_percent_of_the_mean_size": 18.6, "mean_absolute_difference_in_changes_between_members_as_percent_of_their_mean_size": 6.1}, "RPBE against r²SCAN+rVV10": {"on_each_member's_sign": {"agree": 3, "disagree": 0}, "on_each_pair's_order": {"agree": 3, "disagree": 0}, "mean_difference": 0.551, "mean_absolute_difference_as_percent_of_the_mean_size": 13.6, "mean_absolute_difference_in_changes_between_members_as_percent_of_their_mean_size": 11.3}}}]}